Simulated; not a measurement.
{"formula": "CeSi2", "space_group": "I4_1/amd", "property": "magnetic ground state among collinear orders", "method": {"name": "r²SCAN", "program": "dft", "known_error": "On compounds of Ce, Yb and the actinides in our tests, it told rightly whether a magnet has a net moment or is an antiferromagnet in 29 of 41, and gave moments to 30 of 43 that have no magnetic order."}, "notes": ["The moments are spins alone, and a site's is that within a sphere whose radius is about 0.4 of its atom's shortest bond.", "The polarisation is averaged over about 0.1 eV.", "r²SCAN leaves the 4f electron of trivalent Ce at the Fermi level, which can make an insulator a metal. A partly filled 4f shell has several states in r²SCAN, and a calculation can end in one that is up to 0.1 eV per atom above the lowest.", "r²SCAN can give a metal moments that are too large, or that the real one lacks, and can choose the wrong order.", "The moment on Ce is the spin alone, without the orbital moment, which opposes the spin and is usually larger."], "caution": "Some of these results are doubtful; see the notes after them.", "structure": {"origin_choice": 2, "cell": {"a": 4.159, "c": 14.102}, "sites": [["Ce", "4a", 0, 0.75, 0.125], ["Si", "8e", 0, 0.25, 0.2913]], "relaxed_in": "r²SCAN", "starting_structure": "a calculated one from the Materials Project"}, "values": {"magnetic_order": "ferromagnetic", "kind_of_order_is_decided_in_this_method": false, "net_moment_μB_per_formula_unit": 0.91, "magnetisation_T": 0.17, "site_moments_μB": {"Ce": 0.81}, "spin_polarisation_at_fermi_level_percent": 14, "list_of_orders": [{"order": "parallel spins", "energy_meV_per_magnetic_atom": 0}, {"order": "spins opposed in half of the Ce–Ce pairs at 4.09 Å, all at 4.16 Å and half at 5.84 Å", "energy_meV_per_magnetic_atom": 1.1}, {"order": "spins opposed in 3/4 of the Ce–Ce pairs at 4.09 Å, half at 4.16 Å and 1/4 at 5.84 Å", "energy_meV_per_magnetic_atom": 7.0}, {"order": "spins opposed in 1/4 of the Ce–Ce pairs at 4.09 Å, half at 4.16 Å and 3/4 at 5.84 Å", "energy_meV_per_magnetic_atom": 8.0}, {"order": "spins opposed in all of the Ce–Ce pairs at 4.09 Å, none at 4.16 Å and all at 5.84 Å", "energy_meV_per_magnetic_atom": 45}]}, "measured": ["Measurements find no magnetic order, down to 0.1 K, by heat capacity measurements (quoted by Tegomo Chiogo et al., arXiv:2603.29599, 2026)."], "ground_state": {"method": "r²SCAN", "program": "dft", "energy_above_hull_meV_per_atom": 0}, "notes_on_the_results": {"notes": ["By their coarse meshes of k-points, the list's energies can be several meV off.", "The magnetic order is undecided, since the lowest states are too close to rank with confidence. One of them has opposed spins and no net moment, and the values are for another.", "This is the lowest state found from eight collinear starts. The list's distances and energies, per Ce, are from rougher runs with fewer k-points, on the structure relaxed from parallel spins. With the full k-points, and relaxed only where that promised a gain, the best other state lies 2.3 meV per Ce higher. The list leaves out further states, from +9.4 up."]}}